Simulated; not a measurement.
{"formula": "Cs3NaCe3Te8", "space_group": "R-3m", "property": "relaxed structure and formation energy", "method": {"name": "r²SCAN+rVV10", "program": "dft", "known_error": "On compounds with a large volume per atom in our tests, it missed measured formation enthalpies by 0.06 eV per atom and volumes by 1.7% on average. Its competing phases and elements may have used any of our builds. Put on one zero, their energies agreed within 0.13 meV per atom in nine of ten, but about one magnetic run in fifty ended in another state."}, "notes": ["A learned potential took the relaxation's first steps, and DFT finished it. No distortion of lower symmetry was looked for, except any that an order of spins or orbitals brings, so the crystal may be unstable against one.", "The values with spin–orbit coupling rest on a further run, with no atom moved. All the others leave it out.", "The hull is built from a list of measured and predicted phases of these elements, in the same method. Most of those were relaxed by a learned potential and then loosely by DFT, which in a few left the potential's cell as it was.", "A label such as Te1 counts that element's sites, in the structure's order.", "The formation energy is relative to bcc Cs, bcc Na, fcc Ce and trigonal Te.", "Our list of phases has no other structure of this formula, so none was compared.", "r²SCAN leaves the 4f electron of trivalent Ce at the Fermi level, which can make an insulator a metal. A partly filled 4f shell has several states in r²SCAN, and a calculation can end in one that is up to 0.1 eV per atom above the lowest.", "With spin–orbit coupling a gap in r²SCAN+rVV10 is usually too narrow, so it needn't be nearer the real one than the gap without."], "caution": "Some of these results are doubtful; see the notes after them.", "structure": {"cell": {"a": 9.097, "c": 26.503}, "sites": [["Cs", "9d", 0.5, 0, 0.5], ["Na", "3a", 0, 0, 0], ["Ce", "9e", 0.5, 0, 0], ["Te", "6c", 0, 0, 0.2688], ["Te", "18h", 0.1565, 0.8435, 0.6028]], "relaxed_in": "r²SCAN+rVV10", "before_relaxation": {"source": "a calculated one from the Alexandria database", "space_group": "R-3m", "cell": {"a": 9.225, "c": 26.697}, "sites": [["Cs", "9d", 0.5, 0, 0.5], ["Na", "3a", 0, 0, 0], ["Ce", "9e", 0.5, 0, 0], ["Te", "6c", 0, 0, 0.2696], ["Te", "18h", 0.155, 0.845, 0.6037]]}}, "values": {"formation_energy_eV_per_atom": -1.343, "energy_above_hull_meV_per_atom": 128, "cohesive_energy_eV_per_atom": 3.78, "band_gap_eV": 0.48, "gap_is_direct": false, "least_direct_gap_eV": 0.5, "density_g_per_cm3": 4.89, "volume_Å3_per_atom": 42.21, "magnetic_order": "none", "formation_energy_with_spin_orbit_eV_per_atom": -1.35, "band_gap_with_spin_orbit_eV": 0.36, "least_direct_gap_with_spin_orbit_eV": 0.39, "dimensions_of_bonding": 3, "is_polar": false, "nearest_neighbours_Å": {"Ce–Te": 3.06, "Na–Te": 3.26, "Cs–Te": 3.77}, "neighbours": {"Cs": "6 Te (2 at 3.77 and 4 at 3.84 Å)", "Na": "6 Te at 3.26 Å [NaTe₆ octahedron, angles 85 to 95°]", "Ce": "6 Te (4 at 3.06 and 2 at 3.13 Å) [CeTe₆ octahedron, angles 85 to 95°]", "Te1": "3 Ce at 3.13 Å and 3 Cs at 3.77 Å", "Te2": "2 Ce at 3.06 Å, 1 Na at 3.26 Å and 2 Cs at 3.84 Å"}, "lowest_mixture_of_other_formulas": [{"formula": "CsCeTe2", "space_group": "R-3m", "share_of_atoms": 0.48, "formation_energy_eV_per_atom": -1.679, "structure_is_by_analogy": true}, {"formula": "NaCeTe2", "space_group": "Fd-3m", "share_of_atoms": 0.267, "formation_energy_eV_per_atom": -1.569, "structure_is_by_analogy": true}, {"formula": "Cs2Te3", "space_group": "Cmc2_1", "share_of_atoms": 0.2, "formation_energy_eV_per_atom": -0.924, "structure_is_from": "the Materials Project"}, {"formula": "CeTe3", "space_group": "Cmcm", "share_of_atoms": 0.053, "formation_energy_eV_per_atom": -1.173, "structure_is_from": "the Materials Project"}], "energy_above_that_mixture_meV_per_atom": 128}, "notes_on_the_results": {"notes": ["With a gap as narrow as this crystal's, r²SCAN+rVV10 can put the wrong valley lowest, as it does in Ge.", "Through its 6 Te, Na shares edges with 6 Ce. Through its 6 Te, Ce shares edges with 2 Na and 4 Ce. That count leaves out Cs.", "No moments survive from a start with parallel spins.", "The band gap is indirect, from the zone-boundary point k = (0, 0.5, 1) to the zone-boundary point k = (0, 0, 1.5). The least direct gap lies at the zone-boundary point k = (0, 0.5, 1). Here k is in the reciprocal axes of the conventional cell.", "Spin–orbit coupling changes the gap by at most a third, and on average narrows the direct gaps by under a third of the least one, so the bands are taken not to be inverted by it.", "In r²SCAN+rVV10, a gap as narrow as this crystal's is often half the real one, or less.", "Its Ce comes out tetravalent, with no moment, which is doubtful in a compound without N, O, F or Cl: in our tests Ce was trivalent in all 30 such compounds that had a gap and a measured structure, though most of their formulas ask for that. So the real crystal, if it exists, may have moments on Ce, and then a narrower gap or none, whatever the method's usual error."]}, "run_times": {"relaxation_and_ground_state": ["The learned potential PET-MAD, first guess at the structure, which DFT may not use (15 atoms): 12 s on 4 vCPUs (Intel Xeon).", "r²SCAN+rVV10 single point, 3 runs (15 atoms): from 17 s (25 k-points) to 26 s (4×4×4 k-mesh) on 4 vCPUs (Intel Xeon), summing to 66 s.", "r²SCAN+rVV10 relaxation, 2 runs (15 atoms): 13 s (4×4×4 k-mesh, 2 steps) and 16 s (50 k-points, 5 steps) on 16 vCPUs (Intel Xeon).", "r²SCAN+rVV10 single point with band energies, 2 runs (15 atoms, 50 k-points): 17 s (bands at 13 k-points) and 24 s (bands at 28 k-points) on 16 vCPUs (Intel Xeon).", "r²SCAN+rVV10+SOC single point with band energies, 2 runs (15 atoms, 25 k-points): 28 s (bands at 8 k-points) and 41 s (with a search for the band edges over many further k-points) on 16 vCPUs (Intel Xeon).", "Together these used 42 vCPU-minutes."]}}